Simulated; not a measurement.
{"formula": "Tl2TeCl6", "space_group": "Fm-3m", "property": "relaxed structure and formation energy", "method": {"name": "r²SCAN+rVV10", "program": "our DFT code", "known_error": "On compounds with a large volume per atom in our tests, it missed measured formation enthalpies by 0.06 eV per atom and volumes by 1.7% on average. Its competing phases and elements may have used one too. Put on one zero, their energies agreed within 0.13 meV per atom in nine of ten, but about one magnetic run in fifty ended in another state."}, "notes": ["The values with spin–orbit coupling rest on a further run, with no atom moved. All the others leave it out. In our tests on six compounds, our DFT code and VASP differed by 0.01 eV per atom on average in the coupling's effect on the formation energy.", "The hull is built from a list of measured and predicted phases of these elements, in the same method. Most of those were relaxed by a learned potential and then loosely by DFT, which in a few left the potential's cell as it was.", "Without spin–orbit coupling, which lowers free atoms of Tl, Pb, Bi and Po, the cohesive energy is too high.", "The formation energy is relative to hcp Tl, trigonal Te and Cl₂ molecules.", "Without spin–orbit coupling, the gap in r²SCAN+rVV10 of a halide of Tl or Pb is typically about 10% too narrow."], "caution": "Some of these results are doubtful; see the notes after them.", "structure": {"cell": {"a": 10.003}, "sites": [["Tl", "8c", 0.25, 0.25, 0.25], ["Te", "4a", 0, 0, 0], ["Cl", "24e", 0.2537, 0, 0]], "relaxed_in": "r²SCAN+rVV10", "before_relaxation": {"source": "a measured one from the Crystallography Open Database", "space_group": "Fm-3m", "cell": {"a": 10.107}, "sites": [["Tl", "8c", 0.25, 0.25, 0.25], ["Te", "4a", 0, 0, 0], ["Cl", "24e", 0.245, 0, 0]]}}, "values": {"formation_energy_eV_per_atom": -1.031, "energy_above_hull_meV_per_atom": 0, "cohesive_energy_eV_per_atom": 2.71, "band_gap_eV": 2.59, "gap_is_direct": false, "least_direct_gap_eV": 2.83, "density_g_per_cm3": 4.97, "volume_Å3_per_atom": 27.8, "magnetic_order": "none", "formation_energy_with_spin_orbit_eV_per_atom": -0.98, "band_gap_with_spin_orbit_eV": 2.49, "least_direct_gap_with_spin_orbit_eV": 2.73, "dimensions_of_bonding": 3, "is_polar": false, "nearest_neighbours_Å": {"Te–Cl": 2.54, "Tl–Cl": 3.54}, "neighbours": {"Tl": "12 Cl at 3.54 Å [TlCl₁₂ cuboctahedron]", "Te": "6 Cl at 2.54 Å [TeCl₆ octahedron]", "Cl": "1 Te at 2.54 Å and 4 Tl at 3.54 Å"}, "lowest_mixture_of_other_formulas": [{"formula": "TeCl4", "space_group": "C2/c", "share_of_atoms": 0.556, "formation_energy_eV_per_atom": -0.803, "structure_is_from": "the Materials Project"}, {"formula": "TlCl", "space_group": "Pm-3m", "share_of_atoms": 0.444, "formation_energy_eV_per_atom": -1.214, "structure_is_from": "the Materials Project"}], "energy_above_that_mixture_meV_per_atom": -45}, "measured": ["Measured at an unlisted temperature: a = 10.107 Å (Zeitschrift für Kristallographie 90, 341, 1935; COD 1010192). Cells that old were often given in kX units, and so may be 0.2% too short. The relaxed volume is 3.1% smaller. In the measured cell, the relaxed fractional coordinates put every atom within 0.09 Å of its measured place. One Te atom's 6 nearest Cl in the measured crystal lie at a mean of 2.48 Å, and in the relaxed one the same atoms lie at a mean of 2.54 Å. Either the calculation or the measurement may be at fault, since published coordinates are often much less sure than the cell.", "Measured: volume 28.68 Å³/atom (diffraction)."], "notes_on_the_results": {"notes": ["A learned potential took the relaxation's first steps, and DFT finished it. Its relaxation looked for no distortion of lower symmetry, except any that an order of spins or orbitals brings. A separate calculation of its harmonic phonons, in the same method, gave an imaginary mode. That may mean that the crystal would distort at 0 K. These values are for the structure as given.", "Through its 12 Cl, Tl shares faces with 6 Tl and 4 Te, and corners with 12 Tl. Through its 6 Cl, Te shares faces with 8 Tl.", "Another structure of this formula, one built by analogy with a form of Tl₂TeI₆, in space group P2_1/c, lies 2 meV per atom below the crystal, which counts as a tie, and has nearly the same volume.", "The relaxed crystal is itself among the listed phases, one from the Materials Project, and the Materials Project or the COD lists a sample in its space group.", "No moments survive from a start with parallel spins.", "The band gap is indirect, from X to L. The least direct gap lies at L."]}, "run_times": {"relaxation_and_ground_state": ["Our DFT code, r²SCAN+rVV10 single point, 2 runs (9 atoms): 5 s (3×3×3 k-mesh) and 8 s (4×4×4 k-mesh, spin-polarised) on 4 vCPUs (AMD EPYC).", "Our DFT code, r²SCAN+rVV10 relaxation (9 atoms, 4×4×4 k-mesh, 6 steps): 12 s on 4 vCPUs (AMD EPYC).", "Our DFT code, r²SCAN+rVV10 relaxation (9 atoms, 6×6×6 k-mesh, 2 steps): 7 s on 16 vCPUs (AMD EPYC).", "Our DFT code, r²SCAN+rVV10 single point with band energies, 2 runs (9 atoms, 4×4×4 k-mesh): 6 s (bands at 6 k-points) and 8 s (bands at 20 k-points) on 4 vCPUs (AMD EPYC).", "Our DFT code, r²SCAN+rVV10+SOC single point with band energies (9 atoms, 3×3×3 k-mesh, bands at 9 k-points): 6 s on 16 vCPUs (AMD EPYC).", "Together these used 6.1 vCPU-minutes."]}}